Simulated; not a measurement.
{"formula": "BaBeTh2N4", "space_group": "Cmcm", "property": "band gap", "method": {"name": "HSE06, without phonons or spin–orbit coupling, but for the values that name the coupling", "program": "dft", "known_error": "In our tests on 150 semiconductors to which it gave 1 to 4 eV, HSE06 missed the measured gap by 0.3 eV on average, and was up to about 1 eV too narrow in ionic ones."}, "notes": ["The change that spin–orbit coupling makes to the gap is from HSE06 made self-consistent with it.", "In our tests on 16 gaps under 4 eV, HSE06 with the coupling was 0.2 eV narrower than measured on average, and it can be 1 eV narrower in an ionic crystal.", "Coordinates of k are in the reciprocal axes of the conventional cell."], "values": {"band_gap_eV": 1.81, "gap_type": "indirect", "valence_top_at": "zone-boundary point k = (0.5, 0.5, 0.5)", "conduction_bottom_at": "zone-boundary point k = (0, 1, 0)", "least_direct_gap_eV": 2.22, "least_direct_gap_at": "zone-boundary point k = (0, 1, 0)", "band_gap_with_spin_orbit_eV": 1.51, "least_direct_gap_with_spin_orbit_eV": 1.95}, "structure": {"cell": {"a": 3.704, "b": 12.376, "c": 11.62}, "sites": [["Ba", "4c", 0, 0.0937, 0.25], ["Be", "4c", 0, 0.8072, 0.25], ["Th", "8f", 0, 0.3671, 0.0579], ["N", "4a", 0, 0, 0], ["N", "4c", 0, 0.4112, 0.25], ["N", "8f", 0, 0.2505, 0.6199]], "relaxed_in": "r²SCAN", "starting_structure": "a calculated one from the Alexandria database"}, "ground_state": {"method": "r²SCAN", "program": "dft", "energy_above_hull_meV_per_atom": 7, "band_gap_eV": 1.19, "band_gap_with_spin_orbit_eV": 0.9, "magnetic_order": "none"}, "run_times": {"this_property": ["HSE06 single point (16 atoms, 96 k-points): 30 s on 16 vCPUs (Intel Xeon).", "HSE06 single point with band energies (16 atoms, 12 k-points, bands at 1 k-point): 8 s on 16 vCPUs (AMD EPYC).", "HSE06+SOC single point with band energies (16 atoms, 12 k-points, bands at 1 k-point): 38 s on 16 vCPUs (AMD EPYC).", "Together these used 20 vCPU-minutes."]}}